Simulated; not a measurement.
{"formula": "Cs2LiLa(BO3)2", "space_group": "Pbcm", "property": "orbital make-up of the electronic states", "method": {"name": "r²SCAN, with Löwdin's projections of the states", "program": "our DFT code", "known_error": "In our tests on 61 crystals, our DFT code and VASP agreed within 0.05 eV on a centre and 1 point on a share nine times in ten, but another choice of orbitals often changes a share by 10 to 60% of itself, and typically moves a centre by 0.1 eV, or by 0.3 for an early metal's d and 0.7 for a metal's p."}, "notes": ["Our DFT code projects the states on free atoms' orbitals, made orthogonal by Löwdin's method, and our own script averages over energy, so counts and shares are approximate.", "A shell's centre is the mean energy of the middle 80% of its filled states, over all its element's atoms, and its marks are the means around their 10% and 90% points. Its count includes its share of the bonds, so a formally empty shell has one too.", "What a shell has below the lowest energy that is counted, as in the 2s bands of N, O and F, is left out, so its count can be short.", "Energies are from the valence-band top, and states are counted down to −12 eV, or −17 for Cs 5p. A shell may have gaps between its marks, so its centre is a mean and needn't be a level. Weight in a distant band can pull a mark far out, and the centre too.", "The shares of the highest filled and the lowest empty state are means over any states that are degenerate with them. Those within 0.3 eV can differ, since a flatter band nearby can outweigh that state.", "The rest of the states lies in shells that aren't named, such as most elements' outer s, or in no orbital, as between the atoms. At the lowest empty state it is so large that the named shells are a poor description. Most metals' empty p shells aren't projected on, so their neighbours' counts and shares take in part of that weight.", "The empty d shell of Cs isn't projected on, so the other atoms' shares take in part of that weight.", "The d shell of La is wide enough to take in part of the neighbours' states, so its weight in the filled states can be too high.", "The f shell of La is empty in the free atom, so its count is mixed in from other states, and its weight in the filled states depends much on the projection.", "r²SCAN puts the empty f levels of La too low, so their share of the lowest empty states can be too high.", "These states are calculated without spin–orbit coupling, which would split Cs 5p.", "The remaining notes are on the crystal's structure and ground state.", "The gap in r²SCAN is typically 20 to 30% too narrow, by our tests."], "values": {"filled_shells": {"Cs 5p": {"electrons_per_atom": 5.9, "centre_eV": -7.01, "lower_mark_eV": -7.6, "upper_mark_eV": -5.7}, "La 5d": {"electrons_per_atom": 1.1, "centre_eV": -2.45, "lower_mark_eV": -5.3, "upper_mark_eV": -0.7}, "La 4f": {"electrons_per_atom": 0.2, "centre_eV": -1.59, "lower_mark_eV": -4.4, "upper_mark_eV": -0.4}, "B 2p": {"electrons_per_atom": 1.1, "centre_eV": -3.7, "lower_mark_eV": -5.5, "upper_mark_eV": -3.1}, "O 2p": {"electrons_per_atom": 5.0, "centre_eV": -2.13, "lower_mark_eV": -4.8, "upper_mark_eV": -0.6}}, "shares_within_0.3_eV_of_the_valence_band_top_percent": {"O 2p": 94, "La 5d": 2, "La 4f": 1, "the rest": 3}, "shares_within_0.3_eV_of_the_conduction_band_bottom_percent": {"La 4f": 80, "La 5d": 8, "B 2p": 1, "O 2p": 1, "the rest": 10}, "shares_of_the_highest_filled_state_percent": {"O 2p": 94, "La 5d": 2, "the rest": 4}, "shares_of_the_lowest_empty_state_percent": {"La 4f": 36, "La 5d": 2, "the rest": 62}}, "structure": {"cell": {"a": 7.301, "b": 10.066, "c": 10.416}, "sites": [["Cs", "8e", 0.2253, 0.0763, 0.0533], ["Li", "4d", 0.055, 0.3373, 0.25], ["La", "4d", 0.3561, 0.7253, 0.25], ["B", "4c", 0.8169, 0.25, 0], ["B", "4d", 0.3434, 0.4289, 0.25], ["O", "4c", 0.626, 0.25, 0], ["O", "4d", 0.191, 0.51, 0.25], ["O", "4d", 0.3194, 0.2924, 0.25], ["O", "4d", 0.484, 0.9839, 0.25], ["O", "8e", 0.094, 0.7115, 0.6101]], "relaxed_in": "r²SCAN", "starting_structure": "a measured one from the Crystallography Open Database"}, "ground_state": {"method": "r²SCAN", "program": "our DFT code", "energy_above_hull_meV_per_atom": 0, "magnetic_order": "none"}, "notes_on_the_results": {"notes": ["The highest energy at which Cs 5p holds most of the states is −6.43 eV, and the next band begins 0.85 eV above that."]}, "run_times": {"this_property": ["Our DFT code, r²SCAN single point with density of states (48 atoms, 36 k-points, 288-point k-mesh for the density of states): 2.1 min on 16 vCPUs (AMD EPYC)."]}}